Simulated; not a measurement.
{"series": "Zr(CH3)2*, on the clean faces of conductors", "what_changes": "the face", "about": "These values are gathered from the members' own records, and the series may have further members that aren't given here. A pair of members is compared in the methods that have both. The methods disagree on it if two put it in opposite orders, each by more than any stated margin, and it's otherwise too close to tell if one is within that margin. Signs are counted likewise. A percentage is null where the mean size is within the margin. Agreement between methods doesn't show that they're right.", "quantities": [{"quantity": "the energy of Zr(solid) + 2 CH4(g) → Zr(CH3)2* + H2(g), in eV", "methods_and_checks": ["Plane-wave PAW DFT. rev-vdW-DF2 made the structures and vibrations, from starts that learned potentials proposed, and r²SCAN+rVV10, optB88-vdW and RPBE are single points on those structures. optB88-vdW is close kin to rev-vdW-DF2, so their agreement shows little, and RPBE has no dispersion, so it binds large fragments too weakly. A star marks what is adsorbed. Each fragment is alone in its cell on a clean face, where a film that grows is crowded and rough. Energies are electronic, with no zero-point energy unless they say so. Against 9 binding energies of H, O and small molecules on Ru, Rh and Ir, derived from measurements, the mean absolute error was 0.33 eV (29% of the mean size) in rev-vdW-DF2, 0.49 (43%) in r²SCAN+rVV10, 0.33 (29%) in optB88-vdW and 0.29 (25%) in RPBE. In rev-vdW-DF2, all of them were too strong. RPBE's error is mostly that of NH₃ and two alkanes, which it binds too weakly or not at all. In rev-vdW-DF2, 7 differences between them of over 0.2 eV (0.61 on average) were 25% off, and 100% had the right sign. So rev-vdW-DF2 missed our pass mark (0.2 eV and 25%, with differences under 50% off and 85% right in sign). Trends between faces are barely tested. No measured case had a halogen, a precursor or a large ligand, or was on Mo or a compound. In all 26 whole reactions that were checked against tabulated enthalpies (of metal halides, carbonyls and RuO₄), all four methods put the way from the gaseous precursor to the film too far uphill, by a mean 1.6 to 1.9 eV a molecule (47% to 57% of the mean size). Their spread doesn't show this error, and how it's shared among the steps is unknown."], "members": [{"member": "D0₂₃-ZrAl₃(110)", "rev-vdW-DF2": 0.25, "r²SCAN+rVV10": 0.04, "optB88-vdW": 0.24, "RPBE": 0.77}, {"member": "ZrSi₂(021)", "rev-vdW-DF2": 0.05, "r²SCAN+rVV10": -0.11, "optB88-vdW": 0.05, "RPBE": 0.73}], "agreement": {"margin": 0.05, "all methods but RPBE": {"on_each_member's_sign": {"agree": 0, "disagree": 0, "too_close_to_tell": 2}, "on_each_pair's_order": {"agree": 1, "disagree": 0}}, "all methods": {"on_each_member's_sign": {"agree": 0, "disagree": 1, "too_close_to_tell": 1}, "on_each_pair's_order": {"agree": 0, "disagree": 0, "too_close_to_tell": 1}}, "r²SCAN+rVV10 against rev-vdW-DF2": {"on_each_member's_sign": {"agree": 0, "disagree": 0, "too_close_to_tell": 2}, "on_each_pair's_order": {"agree": 1, "disagree": 0}, "mean_difference": -0.185, "mean_absolute_difference_as_percent_of_the_mean_size": 123.3, "mean_absolute_difference_in_changes_between_members_as_percent_of_their_mean_size": 25.0}, "optB88-vdW against rev-vdW-DF2": {"on_each_member's_sign": {"agree": 1, "disagree": 0, "too_close_to_tell": 1}, "on_each_pair's_order": {"agree": 1, "disagree": 0}, "mean_difference": -0.005, "mean_absolute_difference_as_percent_of_the_mean_size": 3.3, "mean_absolute_difference_in_changes_between_members_as_percent_of_their_mean_size": 5.0}, "RPBE against rev-vdW-DF2": {"on_each_member's_sign": {"agree": 1, "disagree": 0, "too_close_to_tell": 1}, "on_each_pair's_order": {"agree": 0, "disagree": 0, "too_close_to_tell": 1}, "mean_difference": 0.6, "mean_absolute_difference_as_percent_of_the_mean_size": 400.0, "mean_absolute_difference_in_changes_between_members_as_percent_of_their_mean_size": 80.0}}}]}